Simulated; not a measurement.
{"formula": "In2RhS4", "space_group": "Imma", "property": "phonon spectrum", "method": {"name": "harmonic phonons by finite displacements in r²SCAN", "program": "The DFT code for the forces and phonopy 4.13 for the interpolation, with our own scripts for the force constants and sums", "known_error": "In our tests on crystals that r²SCAN makes metals without moments, the entropy at 298 K was typically 2% from the measured one and at worst 13% too low (13 crystals), the highest optical frequency at Γ, without any longitudinal shift, typically 4% and at worst 14% (14), and the zone's boundary wasn't tested."}, "notes": ["The force constants are from frozen waves at 5 distinct wavevectors, on a superlattice that is at least 14 Å across. The softest waves were calculated again with more k-points.", "The electrons are smeared by 0.15 eV, which weakens any anomaly that comes from the Fermi surface.", "The sums over the modes are given whether or not the crystal survives to each temperature, and leave out anharmonicity, thermal expansion and the electrons' part.", "The k-points can move a metal's low modes far: in our tests a denser mesh raised one by half in one metal, and made a large imaginary one real in another.", "An instability that the Fermi surface causes between the calculated wavevectors could be missed, as could a weak one to a uniform strain.", "The Debye temperature is that of a Debye spectrum with the same mean frequency, and can lie far from the usual one, which rests on the sound waves.", "The dispersion's lines are in the reciprocal axes of the conventional cell, and run from Γ up to the wave that doubles the primitive cell. A point with * is interpolated, which is least sure for the lowest branches, and can make a real mode imaginary.", "Wavevectors q are in the reciprocal axes of the conventional cell."], "caution": "Some of these results are doubtful; see the notes after them.", "structure": {"cell": {"a": 7.461, "b": 7.73, "c": 10.341}, "sites": [["In", "4a", 0, 0, 0], ["In", "4e", 0, 0.25, 0.638], ["Rh", "4c", 0.25, 0.25, 0.25], ["S", "8h", 0, 0.0483, 0.2485], ["S", "8i", 0.2376, 0.25, 0.0184]], "relaxed_in": "r²SCAN", "starting_structure": "a calculated one from the Alexandria database"}, "values": {"has_imaginary_modes": null, "highest_frequency_cm-1": 353, "optical_frequencies_at_gamma_cm-1": [63, 74, 74, 81, 84, 89, 91, 95, 98, 118, 142, 174, 177, 179, 188, 191, 208, 219, 235, 236, 236, 238, 252, 258, 259, 262, 265, 271, 278, 280, 283, 295, 298, 304, 308, 310, 315, 343, 349], "frequencies_at_zone_boundary_cm-1": {"q = (0, 1/2, 1/2)": [14, 29, 54, 56, 81, 86, 93, 94, 96, 97, 112, 116, 117, 132, 133, 163, 167, 189, 214, 229, 229, 235, 240, 241, 248, 249, 253, 254, 262, 267, 268, 270, 278, 282, 295, 299, 300, 306, 311, 313, 351, 352], "q = (1/2, 1/2, 0)": [27, 27, 59, 59, 86, 86, 97, 97, 102, 102, 105, 105, 125, 125, 148, 148, 166, 166, 218, 218, 229, 229, 247, 247, 259, 259, 269, 269, 270, 270, 275, 275, 288, 288, 297, 297, 300, 300, 309, 309, 353, 353], "q = (1/2, 0, 1/2)": [39, 45, 63, 65, 67, 78, 84, 85, 89, 100, 105, 130, 141, 145, 145, 149, 157, 181, 204, 218, 219, 236, 240, 241, 241, 252, 263, 267, 269, 271, 277, 277, 282, 287, 288, 292, 294, 306, 308, 315, 349, 349], "q = (0, 0, 1)": [51, 53, 54, 71, 75, 83, 86, 97, 99, 99, 111, 115, 135, 145, 146, 146, 152, 188, 215, 216, 220, 234, 250, 253, 257, 258, 262, 263, 267, 270, 271, 275, 278, 279, 294, 294, 297, 297, 304, 308, 351, 352]}, "dispersion_cm-1": {"(ζ, 0, 0)": {"ζ = 0": [0, 0, 0, 63, 74, 74, 81, 84, 89, 91, 95, 98, 118, 142, 174, 177, 179, 188, 191, 208, 219, 235, 236, 236, 238, 253, 258, 259, 262, 265, 271, 278, 280, 283, 295, 298, 305, 308, 310, 315, 343, 349], "ζ = 1/2*": [40, 42, 65, 66, 76, 82, 84, 86, 90, 90, 109, 119, 139, 141, 146, 161, 161, 180, 203, 226, 229, 230, 237, 242, 243, 249, 256, 269, 271, 275, 277, 279, 285, 289, 291, 296, 299, 303, 310, 313, 348, 350], "ζ = 1": [51, 53, 54, 71, 75, 83, 86, 97, 99, 99, 111, 115, 135, 145, 146, 146, 152, 188, 215, 216, 220, 234, 250, 253, 257, 258, 262, 263, 267, 270, 271, 275, 278, 279, 294, 294, 297, 297, 304, 308, 351, 352]}, "(0, ζ, 0)": {"ζ = 0": [0, 0, 0, 63, 74, 74, 81, 84, 89, 91, 95, 98, 118, 142, 174, 177, 179, 188, 191, 208, 219, 235, 236, 236, 238, 253, 258, 259, 262, 265, 271, 278, 280, 283, 295, 298, 305, 308, 310, 315, 343, 349], "ζ = 1/2*": [40, 41, 49, 55, 75, 85, 89, 95, 97, 100, 110, 111, 112, 136, 157, 158, 162, 188, 212, 228, 231, 236, 238, 239, 247, 251, 254, 257, 267, 270, 270, 273, 283, 283, 297, 300, 301, 306, 312, 312, 352, 352], "ζ = 1": [51, 53, 54, 71, 75, 83, 86, 97, 99, 99, 111, 115, 135, 145, 146, 146, 152, 188, 215, 216, 220, 234, 250, 253, 257, 258, 262, 263, 267, 270, 271, 275, 278, 279, 294, 294, 297, 297, 304, 308, 351, 352]}, "(0, 0, ζ)": {"ζ = 0": [0, 0, 0, 63, 74, 74, 81, 84, 89, 91, 95, 98, 118, 142, 174, 177, 179, 188, 191, 208, 219, 235, 236, 236, 238, 253, 258, 259, 262, 265, 271, 278, 280, 283, 295, 298, 305, 308, 310, 315, 343, 349], "ζ = 1/2*": [20, 39, 63, 67, 68, 72, 88, 88, 89, 90, 98, 113, 116, 143, 162, 168, 169, 187, 201, 215, 221, 232, 243, 244, 251, 252, 257, 259, 265, 265, 266, 266, 273, 281, 293, 294, 299, 306, 311, 311, 347, 350], "ζ = 1": [51, 53, 54, 71, 75, 83, 86, 97, 99, 99, 111, 115, 135, 145, 146, 146, 152, 188, 215, 216, 220, 234, 250, 253, 257, 258, 262, 263, 267, 270, 271, 275, 278, 279, 294, 294, 297, 297, 304, 308, 351, 352]}}, "density_of_states": {"bin_width_cm-1": 20, "percent_of_modes": [0, 2, 4, 5, 11, 5, 4, 4, 4, 2, 4, 7, 10, 13, 9, 9, 0, 5]}, "mean_frequency_cm-1": 200, "mean_frequency_by_element_cm-1": {"In": 112, "Rh": 169, "S": 252}, "debye_temperature_of_the_mean_frequency_K": 384, "widest_gap_cm-1": 27, "branch_groups": [{"branches": 40, "range_cm-1": [0, 316], "kinetic_energy_percent": {"S": 55, "In": 30, "Rh": 15}}, {"branches": 2, "range_cm-1": [343, 353], "kinetic_energy_percent": {"S": 94}}], "zero_point_energy_meV_per_atom": 37.3, "vibrational_free_energy_meV_per_atom": {"50 K": 37, "100 K": 33, "200 K": 16, "298 K": -11, "600 K": -136, "1000 K": -361}, "vibrational_entropy_J_per_K_mol_atoms": {"50 K": 3.6, "100 K": 10.1, "200 K": 22.1, "298 K": 30.8, "600 K": 47.4, "1000 K": 60.0}, "isochoric_heat_capacity_J_per_K_mol_atoms": {"50 K": 6.1, "100 K": 13.4, "200 K": 20.6, "298 K": 22.8, "600 K": 24.4, "1000 K": 24.7}, "isochoric_specific_heat_at_298_K_J_per_g_K": 0.346, "mean_on_site_force_constant_N_per_m": {"In": 114, "Rh": 208, "S": 129}, "rms_displacement_along_one_axis_at_298_K_Å": null, "rms_displacement_along_one_axis_at_0_K_Å": null, "rms_displacement_by_axis_at_298_K_Å": null}, "ground_state": {"method": "r²SCAN", "program": "dft", "energy_above_hull_meV_per_atom": 45, "magnetic_order": "none"}, "notes_on_the_results": {"notes": ["The mode of 14 cm⁻¹ at q = (0, 1/2, 1/2) is within the calculation's noise of zero, and so might be imaginary.", "The zone's boundary is listed only where a wave doubles the cell. The softest mode there has 44% of its kinetic energy on In, 29% on S and 28% on Rh. S moves furthest.", "A mode at Γ or on the zone's boundary is too soft, beside the calculation's noise, to be sure of its frequency or that it's real, so the displacements are unsettled and may be far off, and the sums at 50 to 200 K are less sure than the rest."]}, "run_times": {"this_property": ["r²SCAN single point (14 atoms, 128 k-points): 19 s on 4 vCPUs (AMD EPYC).", "r²SCAN single point, 94 runs: from 11 s (14 atoms, 128 k-points) to 1.8 min (28 atoms, 192 k-points) on 16 vCPUs, summing to 67 min.", "phonopy, phonon spectrum and thermal properties from given force constants (14 atoms): 2 s on 4 vCPUs (AMD EPYC).", "phonopy, phonon density of states from given force constants (14 atoms): 2 s on 4 vCPUs (AMD EPYC).", "phonopy, phonon dispersion from given force constants (14 atoms): 2 s on 4 vCPUs (AMD EPYC).", "Together these used 18 vCPU-hours."]}}